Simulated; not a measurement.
{"series": "Core levels after adsorption of SiMe3(NMe2) on the metals, nitrides and oxides that meet in selective deposition", "what_changes": "the surface", "about": "These values are gathered from the members' own records, and the series may have further members that aren't given here. A pair of members is compared in the methods that have both. The methods disagree on it if two put it in opposite orders, each by more than any stated margin, and it's otherwise too close to tell if one is within that margin. Signs are counted likewise. A percentage is null where the mean size is within the margin. Agreement between methods doesn't show that they're right.", "quantities": [{"quantity": "Si 2p3/2 binding energy from the Fermi level, in eV", "methods_and_checks": ["Plane-wave PAW DFT in VASP 6.6.1, as the difference of total energies with and without a core hole, corrected on a surface for the hole's periodic images. Each functional takes the same structure, which r²SCAN+rVV10 in our DFT code relaxed, mostly from a learned potential's proposal. Each element's binding energies are tied to one measured line, so the functionals' agreement on their size shows little, and it's their changes between members that test them. The runs have a frozen core, and on our test molecules r²SCAN's 2p shifts of Al, Si, P and S were on average 6 to 7% larger than all-electron PySCF's, by up to 0.6 eV, and some metals' were off by as large a share or more. A small shift whose initial- and final-state parts nearly cancel can be off by a larger one. A member with unlike atoms of an element gives the sort that its note names. Unless the quantity names an element, that atom can be of another element from one member to the next, as the one that binds comes first. Outside metals each face has its own zero, its vacuum level, so a change of binding energy between faces includes that of their potentials, and spectra wouldn't show it as it stands. Members can differ in their site and coverage, and their own records have the known errors."], "members": [{"member": "bare Cu(111)", "note": "2p3/2 of Si in SiMe3(NMe2), bonded to N and 3 C; its own record has a doubt; its sort is unchecked against measurements. With a hole in every cell the work function is under 2 eV, so the species probably draws too many electrons.", "r²SCAN": 101.06, "RPBE": 101.06, "PBEsol": 100.93}, {"member": "bare Co(0001)", "note": "2p3/2 of Si in SiMe3(NMe2), bonded to N and 3 C; its own record has a doubt; its sort is unchecked against measurements. With a hole in every cell the work function is under 2 eV, so the species probably draws too many electrons.", "r²SCAN": 101.04, "RPBE": 101.06, "PBEsol": 100.94}, {"member": "bare Ru(0001)", "note": "2p3/2 of Si in SiMe3(NMe2), bonded to N and 3 C; its own record has a doubt; its sort is unchecked against measurements. With a hole in every cell the work function is under 2 eV, so the species probably draws too many electrons.", "r²SCAN": 101.15, "RPBE": 101.09, "PBEsol": 100.99}, {"member": "Ru(0001), with a quarter layer of O in hcp hollows (2×2)", "note": "2p3/2 of Si in SiMe3(NMe2), bonded to N and 3 C; its own record has a doubt; its sort is unchecked against measurements. With a hole in every cell the work function is under 2 eV, so the species probably draws too many electrons.", "r²SCAN": 100.66, "RPBE": 100.68, "PBEsol": 100.6}, {"member": "bare Mo(110)", "note": "2p3/2 of Si in SiMe3(NMe2), bonded to N and 3 C; its own record has a doubt; its sort is unchecked against measurements. With a hole in every cell the work function is under 2 eV, so the species probably draws too many electrons.", "r²SCAN": 101.46, "RPBE": 101.39, "PBEsol": 101.31}, {"member": "bare W(110)", "note": "2p3/2 of Si in SiMe3(NMe2), bonded to N and 3 C; its sort is unchecked against measurements", "r²SCAN": 101.31, "RPBE": 101.28, "PBEsol": 101.22}, {"member": "bare TiN(100)", "note": "2p3/2 of Si in SiMe3(NMe2), bonded to N and 3 C; its own record has a doubt; its sort is unchecked against measurements. With a hole in every cell the work function is under 2 eV, so the species probably draws too many electrons.", "r²SCAN": 102.58, "RPBE": 102.4, "PBEsol": 102.33}], "agreement": {"margin": 0.1, "all methods": {"on_each_member's_sign": {"agree": 7, "disagree": 0}, "on_each_pair's_order": {"agree": 17, "disagree": 0, "too_close_to_tell": 4}}, "RPBE against r²SCAN": {"on_each_member's_sign": {"agree": 7, "disagree": 0}, "on_each_pair's_order": {"agree": 18, "disagree": 0, "too_close_to_tell": 3}, "mean_difference": -0.0429, "mean_absolute_difference_as_percent_of_the_mean_size": 0.1, "mean_absolute_difference_in_changes_between_members_as_percent_of_their_mean_size": 12.3}, "PBEsol against r²SCAN": {"on_each_member's_sign": {"agree": 7, "disagree": 0}, "on_each_pair's_order": {"agree": 17, "disagree": 0, "too_close_to_tell": 4}, "mean_difference": -0.134, "mean_absolute_difference_as_percent_of_the_mean_size": 0.1, "mean_absolute_difference_in_changes_between_members_as_percent_of_their_mean_size": 11.1}}}, {"quantity": "shift from free SiMe3(NMe2)'s Si bonded to N and 3 C, in eV", "methods_and_checks": ["Plane-wave PAW DFT in VASP 6.6.1, as the difference of total energies with and without a core hole, corrected on a surface for the hole's periodic images. Each functional takes the same structure, which r²SCAN+rVV10 in our DFT code relaxed, mostly from a learned potential's proposal. Each element's binding energies are tied to one measured line, so the functionals' agreement on their size shows little, and it's their changes between members that test them. The runs have a frozen core, and on our test molecules r²SCAN's 2p shifts of Al, Si, P and S were on average 6 to 7% larger than all-electron PySCF's, by up to 0.6 eV, and some metals' were off by as large a share or more. A small shift whose initial- and final-state parts nearly cancel can be off by a larger one. A member with unlike atoms of an element gives the sort that its note names. Unless the quantity names an element, that atom can be of another element from one member to the next, as the one that binds comes first. Outside metals each face has its own zero, its vacuum level, so a change of binding energy between faces includes that of their potentials, and spectra wouldn't show it as it stands. Members can differ in their site and coverage, and their own records have the known errors."], "members": [{"member": "bare Cu(111)", "note": "2p3/2 of Si in SiMe3(NMe2), bonded to N and 3 C; counted from free SiMe3(NMe2)'s Si bonded to N and 3 C; its own record has a doubt; its sort is unchecked against measurements. With a hole in every cell the work function is under 2 eV, so the species probably draws too many electrons.", "r²SCAN": 0.06, "RPBE": -0.12, "PBEsol": 0.0}, {"member": "bare Co(0001)", "note": "2p3/2 of Si in SiMe3(NMe2), bonded to N and 3 C; counted from free SiMe3(NMe2)'s Si bonded to N and 3 C; its own record has a doubt; its sort is unchecked against measurements. With a hole in every cell the work function is under 2 eV, so the species probably draws too many electrons.", "r²SCAN": 0.2, "RPBE": 0.05, "PBEsol": 0.19}, {"member": "bare Ru(0001)", "note": "2p3/2 of Si in SiMe3(NMe2), bonded to N and 3 C; counted from free SiMe3(NMe2)'s Si bonded to N and 3 C; its own record has a doubt; its sort is unchecked against measurements. With a hole in every cell the work function is under 2 eV, so the species probably draws too many electrons.", "r²SCAN": 0.34, "RPBE": 0.17, "PBEsol": 0.31}, {"member": "Ru(0001), with a quarter layer of O in hcp hollows (2×2)", "note": "2p3/2 of Si in SiMe3(NMe2), bonded to N and 3 C; counted from free SiMe3(NMe2)'s Si bonded to N and 3 C; its own record has a doubt; its sort is unchecked against measurements. With a hole in every cell the work function is under 2 eV, so the species probably draws too many electrons.", "r²SCAN": 0.01, "RPBE": -0.09, "PBEsol": 0.04}, {"member": "bare Mo(110)", "note": "2p3/2 of Si in SiMe3(NMe2), bonded to N and 3 C; counted from free SiMe3(NMe2)'s Si bonded to N and 3 C; its own record has a doubt; its sort is unchecked against measurements. With a hole in every cell the work function is under 2 eV, so the species probably draws too many electrons.", "r²SCAN": 0.24, "RPBE": 0.05, "PBEsol": 0.19}, {"member": "bare W(110)", "note": "2p3/2 of Si in SiMe3(NMe2), bonded to N and 3 C; counted from free SiMe3(NMe2)'s Si bonded to N and 3 C; its sort is unchecked against measurements", "r²SCAN": 0.37, "RPBE": 0.17, "PBEsol": 0.28}, {"member": "bare TiN(100)", "note": "2p3/2 of Si in SiMe3(NMe2), bonded to N and 3 C; counted from free SiMe3(NMe2)'s Si bonded to N and 3 C; its own record has a doubt; its sort is unchecked against measurements. With a hole in every cell the work function is under 2 eV, so the species probably draws too many electrons.", "r²SCAN": -0.57, "RPBE": -0.75, "PBEsol": -0.63}, {"member": "hydroxylated α-Al₂O₃(0001), with 15.3 bridging OH per nm²", "note": "2p3/2 of Si in SiMe3(NMe2) (which has no bond to the surface), bonded to N and 3 C; counted from free SiMe3(NMe2)'s Si bonded to N and 3 C; its sort is unchecked against measurements", "r²SCAN": -0.59, "HSE06": -0.59, "PBEsol": -0.62}, {"member": "hydroxylated monoclinic HfO₂(-111), with 2.3 terminal OH and 2.3 bridging OH per nm²", "note": "2p3/2 of Si in SiMe3(NMe2), bonded to N and 3 C; counted from free SiMe3(NMe2)'s Si bonded to N and 3 C; its sort is unchecked against measurements", "r²SCAN": 0.06, "HSE06": 0.07, "PBEsol": 0.01}, {"member": "amorphous SiO₂ with 4.1 OH per nm²", "note": "2p3/2 of Si in SiMe3(NMe2) (which has no bond to the surface), bonded to N and 3 C; counted from free SiMe3(NMe2)'s Si bonded to N and 3 C; its sort is unchecked against measurements", "r²SCAN": 0.13, "HSE06": 0.13, "PBEsol": 0.09}, {"member": "α-cristobalite SiO₂(101) with 4.9 single silanols per nm²", "note": "2p3/2 of Si in SiMe3(NMe2) (which has no bond to the surface), bonded to N and 3 C; counted from free SiMe3(NMe2)'s Si bonded to N and 3 C; its sort is unchecked against measurements", "r²SCAN": 0.26, "HSE06": 0.26, "PBEsol": 0.22}], "agreement": {"margin": 0.1, "all methods": {"on_each_member's_sign": {"agree": 5, "disagree": 0, "too_close_to_tell": 6}, "on_each_pair's_order": {"agree": 37, "disagree": 0, "too_close_to_tell": 18}}, "PBEsol against r²SCAN": {"on_each_member's_sign": {"agree": 7, "disagree": 0, "too_close_to_tell": 4}, "on_each_pair's_order": {"agree": 37, "disagree": 0, "too_close_to_tell": 18}, "mean_difference": -0.0391, "mean_absolute_difference_as_percent_of_the_mean_size": 17.3, "mean_absolute_difference_in_changes_between_members_as_percent_of_their_mean_size": 9.7}, "RPBE against r²SCAN": {"on_each_member's_sign": {"agree": 3, "disagree": 0, "too_close_to_tell": 4}, "on_each_pair's_order": {"agree": 17, "disagree": 0, "too_close_to_tell": 4}, "mean_difference": -0.167, "mean_absolute_difference_as_percent_of_the_mean_size": 65.4, "mean_absolute_difference_in_changes_between_members_as_percent_of_their_mean_size": 10.7}, "HSE06 against r²SCAN": {"on_each_member's_sign": {"agree": 3, "disagree": 0, "too_close_to_tell": 1}, "on_each_pair's_order": {"agree": 5, "disagree": 0, "too_close_to_tell": 1}, "mean_difference": 0.0025, "mean_absolute_difference_as_percent_of_the_mean_size": 1.0, "mean_absolute_difference_in_changes_between_members_as_percent_of_their_mean_size": 1.1}}}, {"quantity": "N 1s binding energy from the Fermi level, in eV", "methods_and_checks": ["Plane-wave PAW DFT in VASP 6.6.1, as the difference of total energies with and without a core hole, corrected on a surface for the hole's periodic images. Each functional takes the same structure, which r²SCAN+rVV10 in our DFT code relaxed, mostly from a learned potential's proposal. Each element's binding energies are tied to one measured line, so the functionals' agreement on their size shows little, and it's their changes between members that test them. The runs have a frozen core, and on our test molecules r²SCAN's 2p shifts of Al, Si, P and S were on average 6 to 7% larger than all-electron PySCF's, by up to 0.6 eV, and some metals' were off by as large a share or more. A small shift whose initial- and final-state parts nearly cancel can be off by a larger one. A member with unlike atoms of an element gives the sort that its note names. Unless the quantity names an element, that atom can be of another element from one member to the next, as the one that binds comes first. Outside metals each face has its own zero, its vacuum level, so a change of binding energy between faces includes that of their potentials, and spectra wouldn't show it as it stands. Members can differ in their site and coverage, and their own records have the known errors."], "members": [{"member": "bare Cu(111)", "note": "1s of N in SiMe3(NMe2), bonded to 2 C and Si, and to Cu of the surface; its own record has a doubt; its sort is unchecked against measurements. With a hole in every cell the work function is under 2 eV, so the species probably draws too many electrons.", "r²SCAN": 399.0, "RPBE": 399.03, "PBEsol": 399.06}, {"member": "bare Co(0001)", "note": "1s of N in SiMe3(NMe2), bonded to 2 C and Si, and to Co of the surface; its sort is unchecked against measurements", "r²SCAN": 399.12, "RPBE": 399.18, "PBEsol": 399.23}, {"member": "bare Ru(0001)", "note": "1s of N in SiMe3(NMe2), bonded to 2 C and Si, and to Ru of the surface; its sort is unchecked against measurements", "r²SCAN": 399.37, "RPBE": 399.36, "PBEsol": 399.43}, {"member": "Ru(0001), with a quarter layer of O in hcp hollows (2×2)", "note": "1s of N in SiMe3(NMe2), bonded to 2 C and Si; its sort is unchecked against measurements", "r²SCAN": 398.36, "RPBE": 398.41, "PBEsol": 398.47}, {"member": "bare Mo(110)", "note": "1s of N in SiMe3(NMe2), bonded to 2 C and Si, and to Mo of the surface; its sort is unchecked against measurements", "r²SCAN": 399.69, "RPBE": 399.66, "PBEsol": 399.74}, {"member": "bare W(110)", "note": "1s of N in SiMe3(NMe2), bonded to 2 C and Si, and to W of the surface; its sort is unchecked against measurements", "r²SCAN": 399.62, "RPBE": 399.62, "PBEsol": 399.72}, {"member": "bare TiN(100)", "note": "1s of N in SiMe3(NMe2), bonded to 2 C and Si, and to Ti of the surface; its own record has a doubt; its sort is unchecked against measurements. With a hole in every cell the work function is under 2 eV, so the species probably draws too many electrons.", "r²SCAN": 400.62, "RPBE": 400.49, "PBEsol": 400.54}], "agreement": {"margin": 0.1, "all methods": {"on_each_member's_sign": {"agree": 7, "disagree": 0}, "on_each_pair's_order": {"agree": 20, "disagree": 0, "too_close_to_tell": 1}}, "RPBE against r²SCAN": {"on_each_member's_sign": {"agree": 7, "disagree": 0}, "on_each_pair's_order": {"agree": 20, "disagree": 0, "too_close_to_tell": 1}, "mean_difference": -0.00429, "mean_absolute_difference_as_percent_of_the_mean_size": 0.0, "mean_absolute_difference_in_changes_between_members_as_percent_of_their_mean_size": 8.9}, "PBEsol against r²SCAN": {"on_each_member's_sign": {"agree": 7, "disagree": 0}, "on_each_pair's_order": {"agree": 20, "disagree": 0, "too_close_to_tell": 1}, "mean_difference": 0.0586, "mean_absolute_difference_as_percent_of_the_mean_size": 0.0, "mean_absolute_difference_in_changes_between_members_as_percent_of_their_mean_size": 8.4}}}, {"quantity": "shift from free SiMe3(NMe2)'s N bonded to 2 C and Si, in eV", "methods_and_checks": ["Plane-wave PAW DFT in VASP 6.6.1, as the difference of total energies with and without a core hole, corrected on a surface for the hole's periodic images. Each functional takes the same structure, which r²SCAN+rVV10 in our DFT code relaxed, mostly from a learned potential's proposal. Each element's binding energies are tied to one measured line, so the functionals' agreement on their size shows little, and it's their changes between members that test them. The runs have a frozen core, and on our test molecules r²SCAN's 2p shifts of Al, Si, P and S were on average 6 to 7% larger than all-electron PySCF's, by up to 0.6 eV, and some metals' were off by as large a share or more. A small shift whose initial- and final-state parts nearly cancel can be off by a larger one. A member with unlike atoms of an element gives the sort that its note names. Unless the quantity names an element, that atom can be of another element from one member to the next, as the one that binds comes first. Outside metals each face has its own zero, its vacuum level, so a change of binding energy between faces includes that of their potentials, and spectra wouldn't show it as it stands. Members can differ in their site and coverage, and their own records have the known errors."], "members": [{"member": "bare Cu(111)", "note": "1s of N in SiMe3(NMe2), bonded to 2 C and Si, and to Cu of the surface; counted from free SiMe3(NMe2)'s N bonded to 2 C and Si; its own record has a doubt; its sort is unchecked against measurements. With a hole in every cell the work function is under 2 eV, so the species probably draws too many electrons.", "r²SCAN": 0.12, "RPBE": -0.05, "PBEsol": 0.1}, {"member": "bare Co(0001)", "note": "1s of N in SiMe3(NMe2), bonded to 2 C and Si, and to Co of the surface; counted from free SiMe3(NMe2)'s N bonded to 2 C and Si; its sort is unchecked against measurements", "r²SCAN": 0.41, "RPBE": 0.27, "PBEsol": 0.45}, {"member": "bare Ru(0001)", "note": "1s of N in SiMe3(NMe2), bonded to 2 C and Si, and to Ru of the surface; counted from free SiMe3(NMe2)'s N bonded to 2 C and Si; its sort is unchecked against measurements", "r²SCAN": 0.69, "RPBE": 0.53, "PBEsol": 0.72}, {"member": "Ru(0001), with a quarter layer of O in hcp hollows (2×2)", "note": "1s of N in SiMe3(NMe2), bonded to 2 C and Si; counted from free SiMe3(NMe2)'s N bonded to 2 C and Si; its sort is unchecked against measurements", "r²SCAN": -0.16, "RPBE": -0.26, "PBEsol": -0.11}, {"member": "bare Mo(110)", "note": "1s of N in SiMe3(NMe2), bonded to 2 C and Si, and to Mo of the surface; counted from free SiMe3(NMe2)'s N bonded to 2 C and Si; its sort is unchecked against measurements", "r²SCAN": 0.59, "RPBE": 0.41, "PBEsol": 0.59}, {"member": "bare W(110)", "note": "1s of N in SiMe3(NMe2), bonded to 2 C and Si, and to W of the surface; counted from free SiMe3(NMe2)'s N bonded to 2 C and Si; its sort is unchecked against measurements", "r²SCAN": 0.8, "RPBE": 0.61, "PBEsol": 0.75}, {"member": "bare TiN(100)", "note": "1s of N in SiMe3(NMe2), bonded to 2 C and Si, and to Ti of the surface; counted from free SiMe3(NMe2)'s N bonded to 2 C and Si; its own record has a doubt; its sort is unchecked against measurements. With a hole in every cell the work function is under 2 eV, so the species probably draws too many electrons.", "r²SCAN": -0.41, "RPBE": -0.58, "PBEsol": -0.44}, {"member": "hydroxylated α-Al₂O₃(0001), with 15.3 bridging OH per nm²", "note": "1s of N in SiMe3(NMe2) (which has no bond to the surface), bonded to 2 C and Si; counted from free SiMe3(NMe2)'s N bonded to 2 C and Si; its sort is unchecked against measurements", "r²SCAN": -0.51, "HSE06": -0.5, "PBEsol": -0.53}, {"member": "hydroxylated monoclinic HfO₂(-111), with 2.3 terminal OH and 2.3 bridging OH per nm²", "note": "1s of N in SiMe3(NMe2), bonded to 2 C and Si, and to Hf of the surface; counted from free SiMe3(NMe2)'s N bonded to 2 C and Si; its sort is unchecked against measurements", "r²SCAN": 0.4, "HSE06": 0.44, "PBEsol": 0.35}, {"member": "amorphous SiO₂ with 4.1 OH per nm²", "note": "1s of N in SiMe3(NMe2) (which has no bond to the surface), bonded to 2 C and Si; counted from free SiMe3(NMe2)'s N bonded to 2 C and Si; its sort is unchecked against measurements", "r²SCAN": 0.77, "HSE06": 0.78, "PBEsol": 0.73}, {"member": "α-cristobalite SiO₂(101) with 4.9 single silanols per nm²", "note": "1s of N in SiMe3(NMe2) (which has no bond to the surface), bonded to 2 C and Si; counted from free SiMe3(NMe2)'s N bonded to 2 C and Si; its sort is unchecked against measurements", "r²SCAN": 0.63, "HSE06": 0.63, "PBEsol": 0.61}], "agreement": {"margin": 0.1, "all methods": {"on_each_member's_sign": {"agree": 10, "disagree": 0, "too_close_to_tell": 1}, "on_each_pair's_order": {"agree": 47, "disagree": 0, "too_close_to_tell": 8}}, "PBEsol against r²SCAN": {"on_each_member's_sign": {"agree": 10, "disagree": 0, "too_close_to_tell": 1}, "on_each_pair's_order": {"agree": 47, "disagree": 0, "too_close_to_tell": 8}, "mean_difference": -0.01, "mean_absolute_difference_as_percent_of_the_mean_size": 6.4, "mean_absolute_difference_in_changes_between_members_as_percent_of_their_mean_size": 7.5}, "RPBE against r²SCAN": {"on_each_member's_sign": {"agree": 6, "disagree": 0, "too_close_to_tell": 1}, "on_each_pair's_order": {"agree": 19, "disagree": 0, "too_close_to_tell": 2}, "mean_difference": -0.159, "mean_absolute_difference_as_percent_of_the_mean_size": 34.9, "mean_absolute_difference_in_changes_between_members_as_percent_of_their_mean_size": 6.2}, "HSE06 against r²SCAN": {"on_each_member's_sign": {"agree": 4, "disagree": 0}, "on_each_pair's_order": {"agree": 6, "disagree": 0}, "mean_difference": 0.015, "mean_absolute_difference_as_percent_of_the_mean_size": 2.6, "mean_absolute_difference_in_changes_between_members_as_percent_of_their_mean_size": 2.9}}}, {"quantity": "C 1s binding energy from the Fermi level, in eV", "methods_and_checks": ["Plane-wave PAW DFT in VASP 6.6.1, as the difference of total energies with and without a core hole, corrected on a surface for the hole's periodic images. Each functional takes the same structure, which r²SCAN+rVV10 in our DFT code relaxed, mostly from a learned potential's proposal. Each element's binding energies are tied to one measured line, so the functionals' agreement on their size shows little, and it's their changes between members that test them. The runs have a frozen core, and on our test molecules r²SCAN's 2p shifts of Al, Si, P and S were on average 6 to 7% larger than all-electron PySCF's, by up to 0.6 eV, and some metals' were off by as large a share or more. A small shift whose initial- and final-state parts nearly cancel can be off by a larger one. A member with unlike atoms of an element gives the sort that its note names. Unless the quantity names an element, that atom can be of another element from one member to the next, as the one that binds comes first. Outside metals each face has its own zero, its vacuum level, so a change of binding energy between faces includes that of their potentials, and spectra wouldn't show it as it stands. Members can differ in their site and coverage, and their own records have the known errors."], "members": [{"member": "bare Cu(111)", "note": "1s of C in SiMe3(NMe2), bonded to 3 H and N; its sort is unchecked against measurements", "r²SCAN": 285.58, "RPBE": 285.56, "PBEsol": 285.45}, {"member": "bare Co(0001)", "note": "1s of C in SiMe3(NMe2), bonded to 3 H and N; its sort is unchecked against measurements", "r²SCAN": 285.53, "RPBE": 285.51, "PBEsol": 285.41}, {"member": "bare Ru(0001)", "note": "1s of C in SiMe3(NMe2), bonded to 3 H and N; its sort is unchecked against measurements", "r²SCAN": 285.54, "RPBE": 285.47, "PBEsol": 285.38}, {"member": "Ru(0001), with a quarter layer of O in hcp hollows (2×2)", "note": "1s of C in SiMe3(NMe2), bonded to 3 H and Si; the mean of 2 at 284.31 and 1 at 283.78 in r²SCAN; its own record has a doubt; its sort is unchecked against measurements. With a hole in every cell the work function is under 2 eV, so the species probably draws too many electrons.", "r²SCAN": 284.13, "RPBE": 284.22, "PBEsol": 284.13}, {"member": "bare Mo(110)", "note": "1s of C in SiMe3(NMe2), bonded to 3 H and N; its sort is unchecked against measurements", "r²SCAN": 285.88, "RPBE": 285.81, "PBEsol": 285.75}, {"member": "bare W(110)", "note": "1s of C in SiMe3(NMe2), bonded to 3 H and N; its sort is unchecked against measurements", "r²SCAN": 285.74, "RPBE": 285.69, "PBEsol": 285.64}, {"member": "bare TiN(100)", "note": "1s of C in SiMe3(NMe2), bonded to 3 H and N; its own record has a doubt; its sort is unchecked against measurements. With a hole in every cell the work function is under 2 eV, so the species probably draws too many electrons.", "r²SCAN": 287.1, "RPBE": 286.94, "PBEsol": 286.87}]}, {"quantity": "shift from free SiMe3(NMe2)'s C bonded to 3 H and N, in eV", "methods_and_checks": ["Plane-wave PAW DFT in VASP 6.6.1, as the difference of total energies with and without a core hole, corrected on a surface for the hole's periodic images. Each functional takes the same structure, which r²SCAN+rVV10 in our DFT code relaxed, mostly from a learned potential's proposal. Each element's binding energies are tied to one measured line, so the functionals' agreement on their size shows little, and it's their changes between members that test them. The runs have a frozen core, and on our test molecules r²SCAN's 2p shifts of Al, Si, P and S were on average 6 to 7% larger than all-electron PySCF's, by up to 0.6 eV, and some metals' were off by as large a share or more. A small shift whose initial- and final-state parts nearly cancel can be off by a larger one. A member with unlike atoms of an element gives the sort that its note names. Unless the quantity names an element, that atom can be of another element from one member to the next, as the one that binds comes first. Outside metals each face has its own zero, its vacuum level, so a change of binding energy between faces includes that of their potentials, and spectra wouldn't show it as it stands. Members can differ in their site and coverage, and their own records have the known errors."], "members": [{"member": "bare Cu(111)", "note": "1s of C in SiMe3(NMe2), bonded to 3 H and N; counted from free SiMe3(NMe2)'s C bonded to 3 H and N; its sort is unchecked against measurements", "r²SCAN": -0.73, "RPBE": -0.92, "PBEsol": -0.78}, {"member": "bare Co(0001)", "note": "1s of C in SiMe3(NMe2), bonded to 3 H and N; counted from free SiMe3(NMe2)'s C bonded to 3 H and N; its sort is unchecked against measurements", "r²SCAN": -0.62, "RPBE": -0.79, "PBEsol": -0.63}, {"member": "bare Ru(0001)", "note": "1s of C in SiMe3(NMe2), bonded to 3 H and N; counted from free SiMe3(NMe2)'s C bonded to 3 H and N; its sort is unchecked against measurements", "r²SCAN": -0.57, "RPBE": -0.75, "PBEsol": -0.58}, {"member": "Ru(0001), with a quarter layer of O in hcp hollows (2×2)", "note": "1s of C in SiMe3(NMe2), bonded to 3 H and N; counted from free SiMe3(NMe2)'s C bonded to 3 H and N; its sort is unchecked against measurements", "r²SCAN": -0.73, "RPBE": -0.84, "PBEsol": -0.71}, {"member": "bare Mo(110)", "note": "1s of C in SiMe3(NMe2), bonded to 3 H and N; counted from free SiMe3(NMe2)'s C bonded to 3 H and N; its sort is unchecked against measurements", "r²SCAN": -0.64, "RPBE": -0.83, "PBEsol": -0.65}, {"member": "bare W(110)", "note": "1s of C in SiMe3(NMe2), bonded to 3 H and N; counted from free SiMe3(NMe2)'s C bonded to 3 H and N; its sort is unchecked against measurements", "r²SCAN": -0.5, "RPBE": -0.71, "PBEsol": -0.59}, {"member": "bare TiN(100)", "note": "1s of C in SiMe3(NMe2), bonded to 3 H and N; counted from free SiMe3(NMe2)'s C bonded to 3 H and N; its own record has a doubt; its sort is unchecked against measurements. With a hole in every cell the work function is under 2 eV, so the species probably draws too many electrons.", "r²SCAN": -1.36, "RPBE": -1.52, "PBEsol": -1.37}, {"member": "hydroxylated α-Al₂O₃(0001), with 15.3 bridging OH per nm²", "note": "1s of C in SiMe3(NMe2) (which has no bond to the surface), bonded to 3 H and N; counted from free SiMe3(NMe2)'s C bonded to 3 H and N; its sort is unchecked against measurements", "r²SCAN": -0.74, "HSE06": -0.74, "PBEsol": -0.78}, {"member": "hydroxylated monoclinic HfO₂(-111), with 2.3 terminal OH and 2.3 bridging OH per nm²", "note": "1s of C in SiMe3(NMe2), bonded to 3 H and N; counted from free SiMe3(NMe2)'s C bonded to 3 H and N; its sort is unchecked against measurements", "r²SCAN": -0.68, "HSE06": -0.65, "PBEsol": -0.73}, {"member": "amorphous SiO₂ with 4.1 OH per nm²", "note": "1s of C in SiMe3(NMe2) (which has no bond to the surface), bonded to 3 H and N; counted from free SiMe3(NMe2)'s C bonded to 3 H and N; its sort is unchecked against measurements", "r²SCAN": 0.19, "HSE06": 0.19, "PBEsol": 0.14}, {"member": "α-cristobalite SiO₂(101) with 4.9 single silanols per nm²", "note": "1s of C in SiMe3(NMe2) (which has no bond to the surface), bonded to 3 H and N; counted from free SiMe3(NMe2)'s C bonded to 3 H and N; its sort is unchecked against measurements", "r²SCAN": 0.05, "HSE06": 0.05, "PBEsol": 0.0}], "agreement": {"margin": 0.1, "all methods": {"on_each_member's_sign": {"agree": 10, "disagree": 0, "too_close_to_tell": 1}, "on_each_pair's_order": {"agree": 36, "disagree": 0, "too_close_to_tell": 19}}, "PBEsol against r²SCAN": {"on_each_member's_sign": {"agree": 10, "disagree": 0, "too_close_to_tell": 1}, "on_each_pair's_order": {"agree": 37, "disagree": 0, "too_close_to_tell": 18}, "mean_difference": -0.0318, "mean_absolute_difference_as_percent_of_the_mean_size": 5.7, "mean_absolute_difference_in_changes_between_members_as_percent_of_their_mean_size": 7.9}, "RPBE against r²SCAN": {"on_each_member's_sign": {"agree": 7, "disagree": 0}, "on_each_pair's_order": {"agree": 11, "disagree": 0, "too_close_to_tell": 10}, "mean_difference": -0.173, "mean_absolute_difference_as_percent_of_the_mean_size": 23.5, "mean_absolute_difference_in_changes_between_members_as_percent_of_their_mean_size": 12.6}, "HSE06 against r²SCAN": {"on_each_member's_sign": {"agree": 3, "disagree": 0, "too_close_to_tell": 1}, "on_each_pair's_order": {"agree": 5, "disagree": 0, "too_close_to_tell": 1}, "mean_difference": 0.0075, "mean_absolute_difference_as_percent_of_the_mean_size": 1.8, "mean_absolute_difference_in_changes_between_members_as_percent_of_their_mean_size": 2.6}}}, {"quantity": "shift from free SiMe3(NMe2)'s C bonded to 3 H and Si, in eV", "methods_and_checks": ["Plane-wave PAW DFT in VASP 6.6.1, as the difference of total energies with and without a core hole, corrected on a surface for the hole's periodic images. Each functional takes the same structure, which r²SCAN+rVV10 in our DFT code relaxed, mostly from a learned potential's proposal. Each element's binding energies are tied to one measured line, so the functionals' agreement on their size shows little, and it's their changes between members that test them. The runs have a frozen core, and on our test molecules r²SCAN's 2p shifts of Al, Si, P and S were on average 6 to 7% larger than all-electron PySCF's, by up to 0.6 eV, and some metals' were off by as large a share or more. A small shift whose initial- and final-state parts nearly cancel can be off by a larger one. A member with unlike atoms of an element gives the sort that its note names. Unless the quantity names an element, that atom can be of another element from one member to the next, as the one that binds comes first. Outside metals each face has its own zero, its vacuum level, so a change of binding energy between faces includes that of their potentials, and spectra wouldn't show it as it stands. Members can differ in their site and coverage, and their own records have the known errors."], "members": [{"member": "bare Cu(111)", "note": "1s of C in SiMe3(NMe2), bonded to 3 H and Si; counted from free SiMe3(NMe2)'s C bonded to 3 H and Si; its own record has a doubt; its sort is unchecked against measurements. With a hole in every cell the work function is under 2 eV, so the species probably draws too many electrons.", "r²SCAN": -0.68, "RPBE": -0.86, "PBEsol": -0.73}, {"member": "bare Co(0001)", "note": "1s of C in SiMe3(NMe2), bonded to 3 H and Si; counted from free SiMe3(NMe2)'s C bonded to 3 H and Si; its own record has a doubt; its sort is unchecked against measurements. With a hole in every cell the work function is under 2 eV, so the species probably draws too many electrons.", "r²SCAN": -0.6, "RPBE": -0.75, "PBEsol": -0.6}, {"member": "bare Ru(0001)", "note": "1s of C in SiMe3(NMe2), bonded to 3 H and Si; counted from free SiMe3(NMe2)'s C bonded to 3 H and Si (the one at 289.62 eV in r²SCAN, 1.88 Å from its heavy neighbour); its own record has a doubt; its sort is unchecked against measurements. With a hole in every cell the work function is under 2 eV, so the species probably draws too many electrons. Of its like atoms that share a line, only the one with the hole gives the shift. They differ in the gas, so a step to another member can include a change of atom.", "r²SCAN": 0.56, "RPBE": 0.3, "PBEsol": 0.47}, {"member": "Ru(0001), with a quarter layer of O in hcp hollows (2×2)", "note": "1s of C in SiMe3(NMe2), bonded to 3 H and Si; the mean of 2 at -0.14 and 1 at -0.71 in r²SCAN; counted from free SiMe3(NMe2)'s C bonded to 3 H and Si; its own record has a doubt; its sort is unchecked against measurements. With a hole in every cell the work function is under 2 eV, so the species probably draws too many electrons.", "r²SCAN": -0.33, "RPBE": -0.41, "PBEsol": -0.31}, {"member": "bare Mo(110)", "note": "1s of C in SiMe3(NMe2), bonded to 3 H and Si; counted from free SiMe3(NMe2)'s C bonded to 3 H and Si; its sort is unchecked against measurements", "r²SCAN": -0.63, "RPBE": -0.81, "PBEsol": -0.65}, {"member": "bare W(110)", "note": "1s of C in SiMe3(NMe2), bonded to 3 H and Si; counted from free SiMe3(NMe2)'s C bonded to 3 H and Si (the one at 289.62 eV in r²SCAN, 1.88 Å from its heavy neighbour); its own record has a doubt; its sort is unchecked against measurements. With a hole in every cell the work function is under 2 eV, so the species probably draws too many electrons. Of its like atoms that share a line, only the one with the hole gives the shift. They differ in the gas, so a step to another member can include a change of atom.", "r²SCAN": 0.49, "RPBE": 0.2, "PBEsol": 0.34}, {"member": "bare TiN(100)", "note": "1s of C in SiMe3(NMe2), bonded to 3 H and Si; counted from free SiMe3(NMe2)'s C bonded to 3 H and Si; its own record has a doubt; its sort is unchecked against measurements. With a hole in every cell the work function is under 2 eV, so the species probably draws too many electrons.", "r²SCAN": -1.23, "RPBE": -1.42, "PBEsol": -1.27}, {"member": "hydroxylated α-Al₂O₃(0001), with 15.3 bridging OH per nm²", "note": "1s of C in SiMe3(NMe2) (which has no bond to the surface), bonded to 3 H and Si; counted from free SiMe3(NMe2)'s C bonded to 3 H and Si; its sort is unchecked against measurements", "r²SCAN": -0.8, "HSE06": -0.8, "PBEsol": -0.85}, {"member": "hydroxylated monoclinic HfO₂(-111), with 2.3 terminal OH and 2.3 bridging OH per nm²", "note": "1s of C in SiMe3(NMe2), bonded to 3 H and Si; counted from free SiMe3(NMe2)'s C bonded to 3 H and Si; its sort is unchecked against measurements", "r²SCAN": -0.13, "HSE06": -0.12, "PBEsol": -0.18}, {"member": "amorphous SiO₂ with 4.1 OH per nm²", "note": "1s of C in SiMe3(NMe2) (which has no bond to the surface), bonded to 3 H and Si; counted from free SiMe3(NMe2)'s C bonded to 3 H and Si; its sort is unchecked against measurements", "r²SCAN": -0.24, "HSE06": -0.24, "PBEsol": -0.3}, {"member": "α-cristobalite SiO₂(101) with 4.9 single silanols per nm²", "note": "1s of C in SiMe3(NMe2) (which has no bond to the surface), bonded to 3 H and Si; counted from free SiMe3(NMe2)'s C bonded to 3 H and Si (the one at 289.62 eV in r²SCAN, 1.88 Å from its heavy neighbour); its sort is unchecked against measurements. Of its like atoms that share a line, only the one with the hole gives the shift. They differ in the gas, so a step to another member can include a change of atom.", "r²SCAN": 0.06, "HSE06": 0.05, "PBEsol": 0.0}], "agreement": {"margin": 0.1, "all methods": {"on_each_member's_sign": {"agree": 10, "disagree": 0, "too_close_to_tell": 1}, "on_each_pair's_order": {"agree": 50, "disagree": 0, "too_close_to_tell": 5}}, "PBEsol against r²SCAN": {"on_each_member's_sign": {"agree": 10, "disagree": 0, "too_close_to_tell": 1}, "on_each_pair's_order": {"agree": 50, "disagree": 0, "too_close_to_tell": 5}, "mean_difference": -0.05, "mean_absolute_difference_as_percent_of_the_mean_size": 10.3, "mean_absolute_difference_in_changes_between_members_as_percent_of_their_mean_size": 7.7}, "RPBE against r²SCAN": {"on_each_member's_sign": {"agree": 7, "disagree": 0}, "on_each_pair's_order": {"agree": 17, "disagree": 0, "too_close_to_tell": 4}, "mean_difference": -0.19, "mean_absolute_difference_as_percent_of_the_mean_size": 29.4, "mean_absolute_difference_in_changes_between_members_as_percent_of_their_mean_size": 10.7}, "HSE06 against r²SCAN": {"on_each_member's_sign": {"agree": 3, "disagree": 0, "too_close_to_tell": 1}, "on_each_pair's_order": {"agree": 6, "disagree": 0}, "mean_difference": 0.0, "mean_absolute_difference_as_percent_of_the_mean_size": 1.6, "mean_absolute_difference_in_changes_between_members_as_percent_of_their_mean_size": 2.2}}}, {"quantity": "shift from the substrate's own line, of a surface atom that the species has changed, in eV", "methods_and_checks": ["Plane-wave PAW DFT in VASP 6.6.1, as the difference of total energies with and without a core hole, corrected on a surface for the hole's periodic images. Each functional takes the same structure, which r²SCAN+rVV10 in our DFT code relaxed, mostly from a learned potential's proposal. Each element's binding energies are tied to one measured line, so the functionals' agreement on their size shows little, and it's their changes between members that test them. The runs have a frozen core, and on our test molecules r²SCAN's 2p shifts of Al, Si, P and S were on average 6 to 7% larger than all-electron PySCF's, by up to 0.6 eV, and some metals' were off by as large a share or more. A small shift whose initial- and final-state parts nearly cancel can be off by a larger one. A member with unlike atoms of an element gives the sort that its note names. Unless the quantity names an element, that atom can be of another element from one member to the next, as the one that binds comes first. Outside metals each face has its own zero, its vacuum level, so a change of binding energy between faces includes that of their potentials, and spectra wouldn't show it as it stands. Members can differ in their site and coverage, and their own records have the known errors."], "members": [{"member": "bare Cu(111)", "note": "2p3/2 of surface Cu bonded to 9 Cu, and to N of the species; its sort is unchecked against measurements", "r²SCAN": -0.42, "RPBE": -0.43, "PBEsol": -0.44}, {"member": "bare Co(0001)", "note": "2p3/2 of surface Co bonded to 9 Co, and to N of the species; its own record has a doubt; its sort is unchecked against measurements", "r²SCAN": -0.15, "RPBE": -0.22, "PBEsol": -0.21}, {"member": "bare Ru(0001)", "note": "3d5/2 of surface Ru bonded to 9 Ru, and to N of the species; its sort is unchecked against measurements", "r²SCAN": -0.25, "RPBE": -0.24, "PBEsol": -0.2}, {"member": "Ru(0001), with a quarter layer of O in hcp hollows (2×2)", "note": "3d5/2 of surface Ru bonded to H and 9 Ru; its sort is unchecked against measurements", "r²SCAN": -0.44, "RPBE": -0.42, "PBEsol": -0.38}, {"member": "bare Mo(110)", "note": "3d5/2 of surface Mo bonded to 10 Mo, and to N of the species; its sort is unchecked against measurements", "r²SCAN": -0.09, "RPBE": -0.12, "PBEsol": -0.1}, {"member": "bare W(110)", "note": "4f7/2 of surface W bonded to 10 W, and to N of the species; its sort is unchecked against measurements", "r²SCAN": -0.1, "RPBE": -0.1, "PBEsol": -0.09}, {"member": "bare TiN(100)", "note": "2p3/2 of surface Ti bonded to 5 N, and to N of the species; its sort is unchecked against measurements", "r²SCAN": 0.17, "RPBE": 0.13, "PBEsol": 0.14}, {"member": "hydroxylated monoclinic HfO₂(-111), with 2.3 terminal OH and 2.3 bridging OH per nm²", "note": "4f7/2 of surface Hf bonded to 6 O, and to N of the species; its sort is unchecked against measurements", "r²SCAN": 0.21, "HSE06": 0.24, "PBEsol": 0.19}], "agreement": {"margin": 0.1, "all methods": {"on_each_member's_sign": {"agree": 6, "disagree": 0, "too_close_to_tell": 2}, "on_each_pair's_order": {"agree": 21, "disagree": 0, "too_close_to_tell": 7}}, "PBEsol against r²SCAN": {"on_each_member's_sign": {"agree": 6, "disagree": 0, "too_close_to_tell": 2}, "on_each_pair's_order": {"agree": 21, "disagree": 0, "too_close_to_tell": 7}, "mean_difference": -0.0025, "mean_absolute_difference_as_percent_of_the_mean_size": 14.2, "mean_absolute_difference_in_changes_between_members_as_percent_of_their_mean_size": 16.7}, "RPBE against r²SCAN": {"on_each_member's_sign": {"agree": 5, "disagree": 0, "too_close_to_tell": 2}, "on_each_pair's_order": {"agree": 16, "disagree": 0, "too_close_to_tell": 5}, "mean_difference": -0.0171, "mean_absolute_difference_as_percent_of_the_mean_size": 11.1, "mean_absolute_difference_in_changes_between_members_as_percent_of_their_mean_size": 15.2}}}, {"quantity": "Si 2p3/2 binding energy from the clean face's vacuum level, in eV", "methods_and_checks": ["Plane-wave PAW DFT in VASP 6.6.1, as the difference of total energies with and without a core hole, corrected on a surface for the hole's periodic images. Each functional takes the same structure, which r²SCAN+rVV10 in our DFT code relaxed, mostly from a learned potential's proposal. Each element's binding energies are tied to one measured line, so the functionals' agreement on their size shows little, and it's their changes between members that test them. The runs have a frozen core, and on our test molecules r²SCAN's 2p shifts of Al, Si, P and S were on average 6 to 7% larger than all-electron PySCF's, by up to 0.6 eV, and some metals' were off by as large a share or more. A small shift whose initial- and final-state parts nearly cancel can be off by a larger one. A member with unlike atoms of an element gives the sort that its note names. Unless the quantity names an element, that atom can be of another element from one member to the next, as the one that binds comes first. Outside metals each face has its own zero, its vacuum level, so a change of binding energy between faces includes that of their potentials, and spectra wouldn't show it as it stands. Members can differ in their site and coverage, and their own records have the known errors."], "members": [{"member": "hydroxylated α-Al₂O₃(0001), with 15.3 bridging OH per nm²", "note": "2p3/2 of Si in SiMe3(NMe2) (which has no bond to the surface), bonded to N and 3 C; its sort is unchecked against measurements", "r²SCAN": 105.27, "HSE06": 105.29, "PBEsol": 105.24}, {"member": "hydroxylated monoclinic HfO₂(-111), with 2.3 terminal OH and 2.3 bridging OH per nm²", "note": "2p3/2 of Si in SiMe3(NMe2), bonded to N and 3 C; its sort is unchecked against measurements", "r²SCAN": 105.92, "HSE06": 105.95, "PBEsol": 105.87}, {"member": "amorphous SiO₂ with 4.1 OH per nm²", "note": "2p3/2 of Si in SiMe3(NMe2) (which has no bond to the surface), bonded to N and 3 C; its sort is unchecked against measurements", "r²SCAN": 105.99, "HSE06": 106.01, "PBEsol": 105.94}, {"member": "α-cristobalite SiO₂(101) with 4.9 single silanols per nm²", "note": "2p3/2 of Si in SiMe3(NMe2) (which has no bond to the surface), bonded to N and 3 C; its sort is unchecked against measurements", "r²SCAN": 106.12, "HSE06": 106.14, "PBEsol": 106.08}], "agreement": {"margin": 0.1, "all methods": {"on_each_member's_sign": {"agree": 4, "disagree": 0}, "on_each_pair's_order": {"agree": 5, "disagree": 0, "too_close_to_tell": 1}}, "HSE06 against r²SCAN": {"on_each_member's_sign": {"agree": 4, "disagree": 0}, "on_each_pair's_order": {"agree": 5, "disagree": 0, "too_close_to_tell": 1}, "mean_difference": 0.0225, "mean_absolute_difference_as_percent_of_the_mean_size": 0.0, "mean_absolute_difference_in_changes_between_members_as_percent_of_their_mean_size": 1.1}, "PBEsol against r²SCAN": {"on_each_member's_sign": {"agree": 4, "disagree": 0}, "on_each_pair's_order": {"agree": 5, "disagree": 0, "too_close_to_tell": 1}, "mean_difference": -0.0425, "mean_absolute_difference_as_percent_of_the_mean_size": 0.0, "mean_absolute_difference_in_changes_between_members_as_percent_of_their_mean_size": 2.7}}}, {"quantity": "N 1s binding energy from the clean face's vacuum level, in eV", "methods_and_checks": ["Plane-wave PAW DFT in VASP 6.6.1, as the difference of total energies with and without a core hole, corrected on a surface for the hole's periodic images. Each functional takes the same structure, which r²SCAN+rVV10 in our DFT code relaxed, mostly from a learned potential's proposal. Each element's binding energies are tied to one measured line, so the functionals' agreement on their size shows little, and it's their changes between members that test them. The runs have a frozen core, and on our test molecules r²SCAN's 2p shifts of Al, Si, P and S were on average 6 to 7% larger than all-electron PySCF's, by up to 0.6 eV, and some metals' were off by as large a share or more. A small shift whose initial- and final-state parts nearly cancel can be off by a larger one. A member with unlike atoms of an element gives the sort that its note names. Unless the quantity names an element, that atom can be of another element from one member to the next, as the one that binds comes first. Outside metals each face has its own zero, its vacuum level, so a change of binding energy between faces includes that of their potentials, and spectra wouldn't show it as it stands. Members can differ in their site and coverage, and their own records have the known errors."], "members": [{"member": "hydroxylated α-Al₂O₃(0001), with 15.3 bridging OH per nm²", "note": "1s of N in SiMe3(NMe2) (which has no bond to the surface), bonded to 2 C and Si; its sort is unchecked against measurements", "r²SCAN": 403.23, "HSE06": 403.26, "PBEsol": 403.36}, {"member": "hydroxylated monoclinic HfO₂(-111), with 2.3 terminal OH and 2.3 bridging OH per nm²", "note": "1s of N in SiMe3(NMe2), bonded to 2 C and Si, and to Hf of the surface; its sort is unchecked against measurements", "r²SCAN": 404.13, "HSE06": 404.21, "PBEsol": 404.23}, {"member": "amorphous SiO₂ with 4.1 OH per nm²", "note": "1s of N in SiMe3(NMe2) (which has no bond to the surface), bonded to 2 C and Si; its sort is unchecked against measurements", "r²SCAN": 404.5, "HSE06": 404.55, "PBEsol": 404.62}, {"member": "α-cristobalite SiO₂(101) with 4.9 single silanols per nm²", "note": "1s of N in SiMe3(NMe2) (which has no bond to the surface), bonded to 2 C and Si; its sort is unchecked against measurements", "r²SCAN": 404.36, "HSE06": 404.39, "PBEsol": 404.49}], "agreement": {"margin": 0.1, "all methods": {"on_each_member's_sign": {"agree": 4, "disagree": 0}, "on_each_pair's_order": {"agree": 6, "disagree": 0}}, "HSE06 against r²SCAN": {"on_each_member's_sign": {"agree": 4, "disagree": 0}, "on_each_pair's_order": {"agree": 6, "disagree": 0}, "mean_difference": 0.0475, "mean_absolute_difference_as_percent_of_the_mean_size": 0.0, "mean_absolute_difference_in_changes_between_members_as_percent_of_their_mean_size": 4.2}, "PBEsol against r²SCAN": {"on_each_member's_sign": {"agree": 4, "disagree": 0}, "on_each_pair's_order": {"agree": 6, "disagree": 0}, "mean_difference": 0.12, "mean_absolute_difference_as_percent_of_the_mean_size": 0.0, "mean_absolute_difference_in_changes_between_members_as_percent_of_their_mean_size": 2.5}}}, {"quantity": "C 1s binding energy from the clean face's vacuum level, in eV", "methods_and_checks": ["Plane-wave PAW DFT in VASP 6.6.1, as the difference of total energies with and without a core hole, corrected on a surface for the hole's periodic images. Each functional takes the same structure, which r²SCAN+rVV10 in our DFT code relaxed, mostly from a learned potential's proposal. Each element's binding energies are tied to one measured line, so the functionals' agreement on their size shows little, and it's their changes between members that test them. The runs have a frozen core, and on our test molecules r²SCAN's 2p shifts of Al, Si, P and S were on average 6 to 7% larger than all-electron PySCF's, by up to 0.6 eV, and some metals' were off by as large a share or more. A small shift whose initial- and final-state parts nearly cancel can be off by a larger one. A member with unlike atoms of an element gives the sort that its note names. Unless the quantity names an element, that atom can be of another element from one member to the next, as the one that binds comes first. Outside metals each face has its own zero, its vacuum level, so a change of binding energy between faces includes that of their potentials, and spectra wouldn't show it as it stands. Members can differ in their site and coverage, and their own records have the known errors."], "members": [{"member": "hydroxylated α-Al₂O₃(0001), with 15.3 bridging OH per nm²", "note": "1s of C in SiMe3(NMe2) (which has no bond to the surface), bonded to 3 H and N; its sort is unchecked against measurements", "r²SCAN": 290.42, "HSE06": 290.43, "PBEsol": 290.36}, {"member": "hydroxylated monoclinic HfO₂(-111), with 2.3 terminal OH and 2.3 bridging OH per nm²", "note": "1s of C in SiMe3(NMe2), bonded to 3 H and N; its sort is unchecked against measurements", "r²SCAN": 290.48, "HSE06": 290.52, "PBEsol": 290.42}, {"member": "amorphous SiO₂ with 4.1 OH per nm²", "note": "1s of C in SiMe3(NMe2) (which has no bond to the surface), bonded to 3 H and Si; its sort is unchecked against measurements", "r²SCAN": 289.43, "HSE06": 289.45, "PBEsol": 289.44}, {"member": "α-cristobalite SiO₂(101) with 4.9 single silanols per nm²", "note": "1s of C in SiMe3(NMe2) (which has no bond to the surface), bonded to 3 H and Si; its sort is unchecked against measurements", "r²SCAN": 289.68, "HSE06": 289.69, "PBEsol": 289.68}]}]}